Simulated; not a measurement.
{"formula": "Rb3Al2(PO4)3", "space_group": "Cmc2_1", "property": "electronic permittivity and Born charges", "method": {"name": "HSE06 perturbation theory, with the ions held, on the structure from r²SCAN", "program": "dft", "known_error": "In our tests of HSE06 on 19 crystals without moments, the electronic permittivity was typically 2% from the measured one, and at worst 35% too low."}, "notes": ["The indices and the reflectance, at normal incidence, hold well below the gap and above the vibrations, and the polarisability is by Clausius and Mossotti's relation. A single permittivity is a mean over directions, and the single index and the reflectance follow from the mean electronic permittivity. The principal indices are listed lowest first, and the birefringence is their spread.", "Tensors have x along a and y in the plane of a and b, and a Born tensor is that of the atom at its site's listed position, with a row for each direction of the field. An element's sites are numbered in the structure's order.", "The structure's stability wasn't tested in HSE06.", "The remaining notes are on the crystal's structure and ground state.", "A real form can lie above another if it is made at high pressure or temperature. DFT can also misrank two forms, as r²SCAN puts rutile above anatase, and hcp Co above bcc.", "The gap in r²SCAN is typically 20 to 30% too narrow, by our tests."], "caution": "The crystal's structure or ground state is in some doubt; see the notes after the results.", "structure": {"cell": {"a": 17.154, "b": 8.56, "c": 8.904}, "sites": [["Rb", "4a", 0, 0.1457, 0], ["Rb", "8b", 0.1137, 0.4482, 0.307], ["Al", "8b", 0.1675, 0.1565, 0.6539], ["P", "4a", 0, 0.2704, 0.5912], ["P", "8b", 0.2053, 0.1687, 0.9912], ["O", "4a", 0, 0.1938, 0.4387], ["O", "4a", 0, 0.4468, 0.5887], ["O", "8b", 0.0713, 0.2108, 0.6893], ["O", "8b", 0.1541, 0.3068, 0.0186], ["O", "8b", 0.1688, 0.0195, 0.059], ["O", "8b", 0.2111, 0.3115, 0.5561], ["O", "8b", 0.2181, 0.1332, 0.8221]], "relaxed_in": "r²SCAN", "starting_structure": "a measured one from the Crystallography Open Database"}, "values": {"electronic_permittivity": 2.21, "refractive_index": 1.49, "principal_refractive_indices": [1.482, 1.483, 1.495], "birefringence": 0.013, "reflectance_below_the_gap": 0.038, "electronic_polarisability_Å3_per_formula_unit": 22.4, "electronic_permittivity_tensor": [[2.24, 0, 0], [0, 2.2, 0], [0, 0, 2.2]], "born_charges_e": [{"site": "Rb1", "mean": 1.23, "tensor": [[1.36, 0, 0], [0, 1.23, -0.03], [0, -0.07, 1.11]]}, {"site": "Rb2", "mean": 1.23, "tensor": [[1.22, -0.04, 0.03], [-0.06, 1.15, -0.01], [0.02, -0.04, 1.32]]}, {"site": "Al", "mean": 2.83, "tensor": [[2.87, -0.01, -0.26], [-0.08, 2.8, 0.19], [0.23, 0, 2.81]]}, {"site": "P1", "mean": 3.12, "tensor": [[3.5, 0, 0], [0, 2.99, -0.14], [0, -0.01, 2.88]]}, {"site": "P2", "mean": 3.38, "tensor": [[3.24, 0.04, 0.15], [0.27, 3.45, -0.09], [0.03, -0.06, 3.46]]}, {"site": "O1", "mean": -1.44, "tensor": [[-1.18, 0, 0], [0, -1.41, -0.18], [0, -0.3, -1.74]]}, {"site": "O2", "mean": -1.49, "tensor": [[-1.28, 0, 0], [0, -1.96, -0.07], [0, -0.02, -1.23]]}, {"site": "O3", "mean": -1.69, "tensor": [[-2.45, 0.48, -0.49], [0.46, -1.23, 0.17], [-0.46, 0.16, -1.4]]}, {"site": "O4", "mean": -1.44, "tensor": [[-1.45, 0.34, 0.02], [0.35, -1.64, -0.12], [0.04, -0.11, -1.23]]}, {"site": "O5", "mean": -1.71, "tensor": [[-1.26, -0.41, 0.2], [-0.4, -2.52, 0.75], [0.18, 0.77, -1.36]]}, {"site": "O6", "mean": -1.65, "tensor": [[-2.17, -0.34, 0.56], [-0.39, -1.38, 0.31], [0.55, 0.29, -1.39]]}, {"site": "O7", "mean": -1.66, "tensor": [[-1.2, 0.08, -0.09], [0.08, -1.06, -0.12], [-0.15, -0.18, -2.72]]}]}, "ground_state": {"method": "r²SCAN", "program": "dft", "energy_above_hull_meV_per_atom": 6, "magnetic_order": "none"}, "notes_on_the_results": {"notes": ["The remaining notes are on the crystal's structure and ground state.", "The crystal lies 6 meV per atom above another structure of this formula, one built by analogy with a form of Tl₃Al₂P₃O₁₂, in space group Pnma."]}, "run_times": {"this_property": ["HSE06 single point (40 atoms, 6 k-points): 77 s on 16 vCPUs (Intel Xeon).", "HSE06 DFPT permittivity and Born charges with their ground state (40 atoms, 6 k-points, further k-points of its own for the field's response): 1.9 min on 32 vCPUs (Intel Xeon).", "Together these used 82 vCPU-minutes."]}}